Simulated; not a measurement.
{"material": "amorphous Sb₄₁Ge₂₅Te₃₄", "family": "selector and phase-change alloys", "design": {"base": "Sb", "second": "Ge", "second_percent": 25, "third": "Te", "third_percent": 34, "fourth": null, "fourth_percent": 0}, "nominal_atomic_percent": {"Ge": 25.0, "Sb": 41.0, "Te": 34.0}, "method": "One cell of this glass, which learned potentials quenched from the melt and DFT then relaxed. One cell's values scatter about the glass's. The melts were cooled under a load, which was chosen to bring six trial glasses near their measured densities. So fast a quench leaves more disorder than a real glass has, and the composition may really crystallise or unmix. The cells were relaxed in r²SCAN+rVV10 at one k-point, without spin, first by VASP and then more tightly by our DFT code, which moved this cell's atoms by up to 0.08 Å. The density, the neighbours, the spectrum and HSE06's levels are our DFT code's, of the cells as it left them. The moduli, the formation energy and any dielectric constant are VASP's, of the cells as VASP had left them. A cell counts as relaxed if no force is over 0.15 eV/Å. A learned potential proposes how the ions follow a strain or a field, and directions in which it slides are pinned. That can leave one cell's modulus a fifth too high. The moduli are Voigt's averages, an upper bound. Neighbours are counted within 0.4 Å of the sum of their covalent radii but not across four-membered rings, and their means are over the atoms. The mean bond length averages each kind of bond's median. The formation energy is from the elements' crystals and molecules, whose runs had their own cutoff and k-meshes, with no correction. The electrons' responses are plain r²SCAN's. The spectrum is our DFT code's, of independent electrons on a 2×2×2 mesh, with the empty bands raised by HSE06's shift. Tauc's line is fitted where α is 100,000 to 400,000 per cm. The index is at 1550 nm, from that spectrum alone. The index leaves out the defects' absorption, below the Tauc gap or under 0.25 eV in r²SCAN. A nearly gapless cell's index can be a fifth from the others'. In plain r²SCAN this cell's gap is 0.34 eV at Γ, but 0.07 eV on the spectrum's mesh, so a gap at Γ overstates its band gap.", "check_against_measurements": {"summary": "Against measurements on chalcogenide films and glasses, this method's mean error, and its root-mean-square error in a change, were: density 3% low and 4% (32 cases, and 1 with no value); Young's modulus 14% low and 20% (32 cases); index 7% high and 11% (18 cases); dielectric constant κ 4% high and 24% (8 cases, and 2 with no value); Tauc gap 22% low and 29% (27 cases). Over amorphous materials of all sorts, they were 1% high and 2% for 50 bond lengths, and 1% high and 13% for 53 coordination numbers. Between like materials the Tauc gap did no better than predicting no change. There were too few cases to judge dielectric constant κ. No formation energy or thermal conductivity was compared. The check didn't have our DFT code's relaxation, spectra and levels, so the errors with those are untested.", "properties": {"density": {"bar": "met", "least_change_taken_as_resolved": "10%"}, "Young's modulus": {"bar": "missed, with an error in a change of 20%, against a bar of 13% and 44% for predicting no change", "least_change_taken_as_resolved": "22%"}, "refractive index": {"bar": "missed, with an error in a change of 11%, against a bar of 3.5% and 22% for predicting no change", "least_change_taken_as_resolved": "13%"}, "mean bond length": {"bar": "missed, with an error in a change of 2.7% among films, against a bar of 2% and 22% for predicting no change", "least_change_taken_as_resolved": "4%"}, "mean coordination number": {"bar": "missed, with an error in a change of 13% (15% among films), against a bar of 10% and 69% for predicting no change", "least_change_taken_as_resolved": "17%"}}, "failed": {"Tauc gap, between like materials": "an error in a change of 29%, against a bar of 9% and 24% for predicting no change"}}, "atoms_in_the_cell": {"Ge": 24, "Sb": 40, "Te": 33}, "density_g_per_cm3": 5.89, "youngs_modulus_gpa": null, "mean_coordination": 3.052, "mean_bond_length_angstrom": 2.779, "formation_energy_ev_per_atom": 0.077, "refractive_index": 5.53, "bulk_modulus_gpa": null, "shear_modulus_gpa": null, "hse06_gap_between_levels_at_gamma_ev": 0.505, "failures": ["It gave no response to a field. As VASP had left it, its gap in r²SCAN is under 0.25 eV, which is too narrow for a finite field."], "structure_from_the_learned_potential": {"cubic_cell_side_angstrom": 14.402, "positions_angstrom": {"Ge": [[3.564, 13.302, 9.254], [4.163, 10.858, 9.112], [5.204, 7.895, 0.494], [11.535, 11.392, 12.144], [6.601, 9.912, 14.186], [6.484, 11.23, 6.074], [7.321, 4.675, 4.985], [13.575, 9.726, 0.406], [10.077, 8.972, 7.57], [2.585, 4.433, 0.145], [9.136, 0.376, 9.743], [13.626, 1.038, 13.219], [2.125, 2.423, 1.549], [10.113, 8.183, 13.98], [6.253, 1.416, 7.281], [11.885, 11.975, 9.83], [5.475, 6.376, 4.44], [4.272, 14.308, 7.072], [4.603, 12.63, 5.324], [1.328, 9.312, 11.403], [6.365, 2.318, 5.002], [10.552, 1.799, 6.424], [12.605, 8.889, 7.905], [1.266, 4.65, 9.005]], "Sb": [[2.211, 1.436, 6.275], [1.01, 13.809, 10.006], [11.604, 4.21, 0.32], [1.438, 6.003, 6.669], [11.756, 1.959, 4.016], [12.766, 12.506, 6.24], [6.166, 8.558, 6.219], [9.688, 2.826, 2.142], [4.509, 7.108, 9.549], [7.589, 8.239, 8.74], [6.584, 13.579, 1.466], [4.064, 13.649, 2.878], [11.218, 2.034, 12.869], [12.787, 0.79, 7.511], [8.575, 0.129, 7.163], [10.423, 3.82, 8.134], [6.77, 11.117, 8.743], [4.001, 3.872, 12.323], [7.463, 13.029, 10.837], [14.265, 13.402, 2.302], [2.92, 11.202, 0.897], [12.198, 10.085, 4.079], [14.031, 11.055, 8.623], [3.933, 5.839, 1.958], [11.777, 0.163, 10.108], [11.559, 13.567, 3.363], [7.845, 4.907, 14.388], [3.505, 8.822, 7.423], [5.5, 1.729, 13.679], [14.094, 5.625, 2.255], [8.74, 11.832, 4.853], [0.824, 13.524, 5.073], [9.167, 11.932, 13.3], [1.219, 1.84, 11.647], [3.904, 2.069, 3.842], [7.523, 10.866, 2.282], [11.886, 5.694, 6.549], [13.215, 12.801, 13.734], [5.966, 2.84, 9.525], [5.165, 0.332, 10.884]], "Te": [[10.009, 11.561, 8.023], [0.394, 10.63, 2.732], [1.664, 8.733, 14.08], [6.038, 5.867, 12.397], [10.138, 5.706, 12.691], [8.411, 2.544, 10.996], [10.336, 10.838, 1.321], [5.773, 3.337, 1.671], [10.533, 14.392, 0.372], [8.21, 9.308, 12.152], [5.125, 12.033, 13.506], [2.937, 2.608, 8.909], [12.193, 8.9, 12.197], [2.399, 11.288, 5.714], [7.593, 7.254, 1.596], [14.038, 4.07, 5.608], [1.78, 7.259, 3.23], [2.082, 6.275, 10.909], [7.923, 5.087, 7.559], [13.87, 8.488, 5.656], [13.655, 3.319, 10.072], [7.893, 0.445, 3.841], [12.226, 7.753, 1.852], [12.966, 6.616, 9.075], [2.96, 0.556, 14.278], [4.567, 9.645, 2.63], [9.474, 8.918, 4.985], [0.343, 5.55, 13.833], [4.137, 4.992, 6.345], [1.282, 12.075, 12.265], [9.639, 5.12, 3.845], [13.903, 2.027, 1.255], [4.157, 9.407, 11.317]]}}, "structure_relaxed_by_dft": {"cubic_cell_side_angstrom": 14.505, "positions_angstrom": {"Ge": [[3.704, 13.381, 9.329], [4.207, 10.928, 9.104], [5.226, 7.794, 0.659], [11.739, 11.396, 12.198], [6.61, 9.827, 14.373], [6.539, 11.307, 6.116], [7.422, 4.7, 4.978], [13.715, 9.78, 0.455], [10.138, 9.161, 7.677], [2.523, 4.415, 0.206], [9.204, 0.353, 9.812], [13.681, 0.899, 13.106], [1.962, 2.475, 1.693], [10.191, 8.157, 13.926], [6.341, 1.435, 7.411], [12.148, 12.042, 9.912], [5.567, 6.458, 4.425], [4.36, 14.45, 7.189], [4.672, 12.782, 5.415], [1.232, 9.527, 11.526], [6.406, 2.339, 5.115], [10.513, 1.681, 6.368], [12.645, 8.896, 8.146], [0.98, 4.879, 8.91]], "Sb": [[2.255, 1.456, 6.606], [1.1, 13.813, 9.87], [11.698, 4.146, 0.224], [1.481, 6.109, 6.281], [11.769, 1.992, 3.971], [12.897, 12.644, 6.156], [6.19, 8.634, 6.279], [9.734, 2.79, 1.989], [4.376, 7.165, 9.646], [7.704, 8.365, 8.785], [6.721, 13.895, 1.66], [4.13, 13.925, 3.006], [11.224, 1.939, 12.9], [12.821, 0.733, 7.463], [8.582, 0.019, 7.257], [10.509, 3.735, 8.055], [6.843, 11.2, 8.799], [3.883, 3.937, 12.454], [7.472, 13.135, 10.918], [0.017, 13.562, 2.4], [3.092, 11.3, 0.941], [12.346, 10.032, 4.088], [14.237, 11.052, 8.661], [3.978, 5.7, 2.085], [11.881, 0.151, 10.136], [11.812, 13.705, 3.437], [7.826, 4.898, 14.307], [3.532, 8.845, 7.434], [5.473, 1.918, 13.806], [14.108, 5.633, 2.327], [8.857, 11.858, 4.921], [0.918, 13.64, 5.206], [9.368, 11.992, 13.344], [1.228, 1.757, 11.462], [3.909, 2.189, 4.053], [7.633, 11.127, 2.334], [11.886, 5.605, 6.385], [13.486, 12.733, 13.785], [6.044, 2.8, 9.674], [5.176, 0.327, 11.056]], "Te": [[10.163, 11.714, 8.23], [0.389, 10.736, 2.763], [1.776, 8.929, 14.213], [5.825, 5.999, 12.586], [10.075, 5.711, 12.649], [8.593, 2.6, 10.99], [10.387, 10.875, 1.257], [5.82, 3.344, 1.784], [10.434, 0.074, 0.383], [8.289, 9.383, 12.272], [5.223, 12.078, 13.683], [2.975, 2.985, 9.015], [12.308, 8.869, 12.189], [2.473, 11.373, 5.718], [7.714, 7.165, 1.562], [14.134, 4.008, 5.516], [1.722, 7.256, 3.398], [1.95, 6.441, 10.873], [8.074, 5.163, 7.527], [13.915, 8.549, 5.875], [13.719, 3.374, 10.303], [8.01, 0.469, 3.98], [12.256, 7.804, 2.011], [12.698, 6.449, 9.055], [3.038, 0.638, 0.054], [4.674, 9.703, 2.704], [9.576, 8.987, 5.075], [0.354, 5.72, 14.069], [4.22, 5.199, 6.421], [1.425, 12.301, 12.333], [9.755, 5.073, 3.801], [13.912, 1.976, 1.044], [4.084, 9.55, 11.344]]}}, "structure_as_vasp_had_left_it": {"cubic_cell_side_angstrom": 14.513, "positions_angstrom": {"Ge": [[3.707, 13.382, 9.328], [4.194, 10.923, 9.097], [5.24, 7.797, 0.649], [11.762, 11.396, 12.207], [6.626, 9.832, 14.379], [6.539, 11.311, 6.116], [7.439, 4.712, 4.989], [13.726, 9.783, 0.456], [10.147, 9.155, 7.7], [2.513, 4.433, 0.182], [9.203, 0.353, 9.827], [13.706, 0.887, 13.111], [1.965, 2.502, 1.692], [10.211, 8.162, 13.941], [6.343, 1.436, 7.422], [12.165, 12.054, 9.922], [5.591, 6.47, 4.413], [4.364, 14.459, 7.19], [4.672, 12.79, 5.407], [1.239, 9.511, 11.523], [6.409, 2.349, 5.125], [10.517, 1.682, 6.384], [12.66, 8.899, 8.186], [0.913, 4.919, 8.899]], "Sb": [[2.255, 1.469, 6.62], [1.099, 13.82, 9.85], [11.716, 4.142, 0.245], [1.48, 6.135, 6.213], [11.765, 1.994, 3.977], [12.898, 12.65, 6.173], [6.198, 8.629, 6.281], [9.722, 2.791, 1.994], [4.378, 7.156, 9.642], [7.7, 8.363, 8.805], [6.727, 13.905, 1.65], [4.122, 13.944, 2.994], [11.236, 1.925, 12.918], [12.837, 0.74, 7.48], [8.584, 0.009, 7.266], [10.514, 3.742, 8.075], [6.837, 11.203, 8.807], [3.882, 3.939, 12.442], [7.479, 13.133, 10.935], [0.018, 13.568, 2.412], [3.093, 11.309, 0.94], [12.348, 10.034, 4.1], [14.266, 11.081, 8.658], [3.984, 5.701, 2.076], [11.883, 0.16, 10.16], [11.8, 13.707, 3.432], [7.835, 4.899, 14.31], [3.523, 8.828, 7.421], [5.48, 1.922, 13.811], [14.088, 5.615, 2.304], [8.867, 11.879, 4.934], [0.913, 13.654, 5.223], [9.38, 11.999, 13.349], [1.252, 1.767, 11.445], [3.904, 2.203, 4.064], [7.637, 11.13, 2.343], [11.877, 5.609, 6.373], [13.533, 12.712, 13.786], [6.027, 2.798, 9.694], [5.17, 0.314, 11.078]], "Te": [[10.165, 11.715, 8.253], [0.393, 10.738, 2.765], [1.784, 8.93, 14.218], [5.831, 6.01, 12.587], [10.107, 5.704, 12.668], [8.599, 2.604, 11.009], [10.398, 10.865, 1.258], [5.824, 3.356, 1.784], [10.425, 0.074, 0.413], [8.31, 9.389, 12.273], [5.235, 12.091, 13.693], [2.97, 3.014, 9.011], [12.33, 8.866, 12.186], [2.47, 11.377, 5.722], [7.736, 7.177, 1.557], [14.126, 4.011, 5.493], [1.71, 7.26, 3.382], [1.942, 6.446, 10.883], [8.071, 5.165, 7.548], [13.932, 8.566, 5.905], [13.716, 3.376, 10.337], [8.011, 0.467, 3.986], [12.245, 7.802, 2.028], [12.697, 6.435, 9.072], [3.039, 0.644, 0.064], [4.684, 9.71, 2.706], [9.585, 8.996, 5.09], [0.33, 5.726, 14.047], [4.222, 5.21, 6.4], [1.453, 12.31, 12.322], [9.777, 5.091, 3.811], [13.922, 1.961, 1.053], [4.093, 9.548, 11.344]]}}, "notes_on_the_results": {"why_null": "Values of youngs_modulus_gpa, bulk_modulus_gpa and shear_modulus_gpa that aren't known to be sound are left out."}, "run_times": ["melt and quench on a learned NEP in LAMMPS, and an anneal on PET-MAD-S 1.6, 6 runs (97 to 103 atoms): 850 to 999 s each on 4 vCPUs (AMD EPYC).", "r²SCAN+rVV10 relaxation in our DFT code, 6 runs (97 to 103 atoms): 84 to 146 s each on 8 vCPUs (AMD EPYC).", "r²SCAN optical spectrum and HSE06 levels in our DFT code, 6 runs (97 to 103 atoms): 107 to 221 s each on 16 vCPUs (AMD EPYC)."]}